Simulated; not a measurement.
{"formula": "Sc3Ni2RhSn3", "space_group": "P-62m", "property": "surface energy and work function", "of": {"face": "(1 0 -1 0)", "termination": "half a plane of ScRhSn, with Sn at 1.78 Å beneath it as cut"}, "method": {"name": "r²SCAN on a slab", "program": "dft", "known_error": "In our r²SCAN tests, work functions were 0.2 eV too low on average and up to 0.7 (37 faces of 16 crystals), and five elements' mean surface energies within 21% of measurement; compounds' are untested."}, "notes": ["The slab has no spin, so any moment that Ni would take up at the face is left out.", "The surface stress is rough: in our test on one face of a metal, it went from 0.8 to 1.9 N/m with the mesh and the thickness.", "The cut leaves half of one plane on each side, and a face that ends in a whole plane can have very different values.", "The slab is bare and stoichiometric. A learned potential (PET-OMat) chose its cut and starting positions, from which r²SCAN relaxed it. A reconstruction may have been missed, and no other thickness was tried.", "The values leave out spin–orbit coupling."], "values": {"surface_energy_J_per_m2": 1.56, "work_function_eV": 4.18, "tensile_surface_stress_averaged_over_directions_N_per_m": 1.2, "outer_atoms_move_out_from_slab_middle_A": {"Sc": -0.4, "Sn": 0.3, "Rh": -0.2}}, "structure": {"cell": {"a": 7.312, "c": 3.507}, "sites": [["Sc", "3f", 0.3934, 0, 0], ["Ni", "2d", "1/3", "2/3", 0.5], ["Rh", "1a", 0, 0, 0], ["Sn", "3g", 0.719, 0, 0.5]], "relaxed_in": "r²SCAN", "starting_structure": "a calculated one from the Open Quantum Materials Database", "slab": {"atoms": 36, "thickness_A": 12.7, "surface_cell": {"a": 3.51, "b": 14.62, "gamma": 90.0}}}, "ground_state": {"method": "r²SCAN", "program": "dft", "energy_above_hull_meV_per_atom": 15, "magnetic_order": "none"}, "notes_on_the_results": {"notes": ["The cut breaks 15.6 Sc–Sn (3.11 Å), 7.8 Rh–Sn (2.70 Å), 7.8 Sc–Ni (2.85 Å), 7.8 Sc–Rh (2.88 Å) and 3.9 Ni–Sn (2.65 Å) bonds per nm², for the two new faces together.", "Another cut of this face gives 1.5 J/m², as the mean of its two sides."]}, "run_times": {"this_property": ["The learned potential PET-OMat, first guess at the structure, which DFT may not use (9 atoms): 10 s on 4 vCPUs (AMD EPYC).", "The learned potential PET-OMat, screening and relaxations of candidate slabs, 3 runs (at most 112 atoms): from 57 s (1 face) to 6.3 min (10 faces) on 16 vCPUs, summing to 8.7 min.", "r²SCAN relaxation in a fixed cell, 4 runs (cell with vacuum, 5 steps): from 45 s (27 atoms, 33 k-points) to 86 s (36 atoms, 33 k-points) on 16 vCPUs, summing to 4.3 min.", "r²SCAN single point, 5 runs: from 65 s (18 atoms, 128 k-points, cell with vacuum) to 1.8 min (45 atoms, 49 k-points, cell with vacuum) on 16 vCPUs, summing to 7.0 min.", "r²SCAN single point, 3 runs (9 atoms): from 2.2 min (1,440 k-points) to 3.0 min (1,408 k-points) on 4 vCPUs (Intel Xeon), summing to 7.8 min.", "Together these used 5.9 vCPU-hours.", "These runs were for 4 cuts of its faces together."]}}